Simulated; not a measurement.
{"formula": "Ba3Cd2Sb4", "space_group": "C2/m", "property": "plasma frequency and Fermi velocity", "method": {"name": "r²SCAN+rVV10", "program": "The DFT code and BoltzTraP2 26.3.1", "known_error": "In our tests on 28 metals, its plasma frequencies missed the measured ones by 13% in the median and were mostly too high, most of all in the magnets Fe and FeSn, at 1.7 and 2.6 times the measured."}, "notes": ["BoltzTraP2 interpolated the bands from 11776 irreducible k-points. The sums over the Fermi surface are at 300 K, without spin–orbit coupling. The plasma frequency is Drude's, unscreened. All electrons are taken to have one mean free path λ, which isn't calculated. Correlations that make electrons heavier are left out."], "caution": "Some of these results are doubtful; see the notes after them.", "structure": {"cell": {"a": 17.936, "b": 4.878, "c": 7.725, "beta": 112.17}, "sites": [["Ba", "2a", 0, 0, 0], ["Ba", "4i", 0.1426, 0, 0.5911], ["Cd", "4i", 0.3321, 0, 0.0293], ["Sb", "4i", 0.2074, 0, 0.1954], ["Sb", "4i", 0.4974, 0, 0.3152]], "relaxed_in": "r²SCAN+rVV10", "starting_structure": "a measured one from the Crystallography Open Database"}, "values": {"plasma_frequency_eV": 1.13, "rms_fermi_velocity_1e5_m_per_s": 3.92, "resistivity_times_mean_free_path_1e-16_ohm_m2": 162, "lowest_plasma_frequency_eV": 0.31, "highest_plasma_frequency_eV": 1.44, "resistivity_times_mean_free_path_along_best_axis_1e-16_ohm_m2": 103, "resistivity_times_mean_free_path_along_worst_axis_1e-16_ohm_m2": null}, "ground_state": {"method": "r²SCAN+rVV10", "program": "dft", "energy_above_hull_meV_per_atom": 0, "magnetic_order": "none"}, "notes_on_the_results": {"notes": ["The plasma frequency is 1.44 eV along c, 1.28 along b and 0.31 normal to the bc plane, with a root mean square of 1.13. On their own k-mesh, these sums have 0.11 states per eV and atom at the Fermi level.", "The resistivity times λ is 103 × 10⁻¹⁶ Ω m² along c, 121 along b and 1600 normal to the bc plane, with a harmonic mean of 162. A product of over 999 isn't given as a value, since it is only rough, and the k-mesh's noise can make it far too low.", "These figures aren't quite converged: between the two densest k-meshes that were used, the lowest, the middle and the highest plasma frequency differ by 0.00, 0.05 and 0.07 eV, and their root mean square by 4%.", "In this method it has few carriers, whose number rests on a slight overlap of the bands, so these figures are only rough.", "The remaining notes are on the crystal's structure and ground state.", "The ground state's bands, in r²SCAN+rVV10, touch or overlap only slightly, and that functional can close a real gap."]}, "run_times": {"this_property": ["r²SCAN+rVV10 single point with band energies, 16 runs (9 atoms, 160 k-points): from 17 s (bands at 72 k-points) to 96 s (bands at 2,355 k-points) on 16 vCPUs (AMD EPYC), summing to 14 min.", "BoltzTraP2, band interpolation and Boltzmann transport, 4 runs (9 atoms, 3 bands): from 3 s (72 irreducible k-points) to 11 s (1,527 irreducible k-points) on 4 vCPUs (AMD EPYC), summing to 22 s.", "BoltzTraP2, band interpolation and Boltzmann transport, 2 runs (9 atoms, 3 bands): 43 s (3,958 irreducible k-points) and 8.1 min (11,776 irreducible k-points) on 32 vCPUs (AMD EPYC).", "Together these used 8.4 vCPU-hours."]}}